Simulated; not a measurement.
{"conductor": "W (bcc)", "space_group": "Im-3m (229)", "shape": "a free-standing wire along [111]", "atoms_in_the_bare_cut's_repeat": "W19", "nominal_diameter_nm_at_r²SCAN's_lattice": 1.19, "series": ["The wires of W (bcc) along [111]", "Conductors' bare wires of about 1.25 nm in diameter"], "about": "The ballistic conductance counts the channels that are open along the current, with the atoms at rest. It's the most that this perfect periodic structure could pass, with ideal contacts, and isn't a resistivity: a real line conducts far less once it's longer than a mean free path, and roughness can scatter its surface's states most.", "method": "Plane-wave PAW DFT in VASP, in r²SCAN, PBEsol, RPBE and PBEsol+SOC, at 450 eV, with the datasets W_sv, about 11 Å of vacuum and no dipole correction. The structure is r²SCAN's, and in PBEsol and RPBE it's scaled evenly to that method's own bulk volume, without being relaxed again. PBEsol+SOC adds spin–orbit coupling to PBEsol's converged potential, without further self-consistency. The self-consistent run, which gives the work function, has a Gaussian smearing of 0.06 eV, and k-points that span 60 Å or more. In its fixed potential we took the bands and their slopes at 69 k-points in r²SCAN, on a mesh that is 3 times as fine near the Fermi level. Our own script then continued each level linearly across its cell of that mesh, found the chemical potential at 300 K, and averaged the number of open channels over the electrons' energies. The bulk's values are calculated likewise, along the same direction. The nominal diameter and cross-section are those of a cylinder that holds the conductor's atoms at the bulk's mean volume for an atom. The excess energy is at 0 K, over as much of the bulk crystal as its atoms make. 1 fΩ m² is 10⁻¹⁵ Ω m², and one quantum is 77.5 µS.", "structure_found_by": "Of the round cuts of about this diameter through the crystal, we took the one that breaks the fewest bonds for its girth, by a count of bonds and not by DFT. It keeps r²SCAN's bulk lattice along its axis, in the shortest repeat. PBEsol relaxed all its atoms, both as cut and from a shaken start with no symmetry. The shaken one ended no lower, to within 7 meV, so r²SCAN then relaxed the other. Longer repeats and other packings weren't searched, so it needn't be the lowest form, and a real wire might reconstruct or break up. r²SCAN's relaxation has 0.1 eV of smearing, and k-points that span 40 Å or more. With those it also tried a start with parallel moments and one with mixed signs. No moment of 0.1 μB stayed that lowers the cell by 3 meV, so the final runs start with no spin. r²SCAN was also searched again with its final run's settings, from parallel and mixed moments, and the lowest settled state is taken if it's over 3 meV lower, in that method alone and with no further relaxation.", "tests": "Our sums gave free electrons' exact conductance within 1% in one, two and three dimensions, but they can miscount at a node or a small gap, usually upwards, unless the mesh there is very fine. Several metals' bulk conductances are within about 1% of those that a second code, our DFT code, gave by another method, and CoSi's and CuAl2's within 3%. A finer mesh moved most tested bulks' by at most about 1%. In six wires, of Cu, Ru, Mo, NiAl, CoSi and NbAs, a cutoff of 600 eV, 5 Å more vacuum or denser k-points in the self-consistent run moved r²SCAN's conductance by at most 1.3%, its excess energy by 0.2% and its work function by 0.09 eV (2%). Two other settings matter more. ", "lab_check": "The conductance hasn't been checked against measurements. The work functions missed our check, on 24 clean faces of ten elements, in films of 1.5 nm or more, against Derry, Kern and Worth's recommended values (as arXiv:1902.07811 quotes them). On average r²SCAN's were 0.28 eV (5.9%) off, PBEsol's 0.20 eV (4.2%) and RPBE's 0.41 eV (8.7%), mostly too low, where our mark was 5%. Their changes between faces were 38 to 43% off, against a mark of 35%, though about 89% had the right sign.", "results": {"r²SCAN": {"ballistic_conductance_along": {"[111]": {"in_quanta_of_2e2_over_h": 17.2, "per_area_of_the_cross_section_per_fOhm_m2": 1.21, "the_bulk's_per_fOhm_m2": 0.834, "over_the_bulk's": 1.45, "quanta_with_the_chemical_potential_shifted_by_eV": {"-0.2": 16.4, "-0.1": 16.2, "+0.1": 15.5, "+0.2": 13.7}, "conductivity_over_the_bulk's_if_all_states_had_one_lifetime": 0.892}}, "density_of_states_at_the_chemical_potential_per_eV_and_atom_of_the_conductor": 0.855, "the_bulk's_density_of_states": 0.37, "work_function_eV": 4.6, "excess_energy_eV_per_atom": 1.266, "excess_energy_per_nominal_surface_J_m2": 3.77}, "PBEsol": {"lengths_scaled_by": 0.9949, "ballistic_conductance_along": {"[111]": {"in_quanta_of_2e2_over_h": 17.2, "per_area_of_the_cross_section_per_fOhm_m2": 1.22, "the_bulk's_per_fOhm_m2": 0.953, "over_the_bulk's": 1.28, "quanta_with_the_chemical_potential_shifted_by_eV": {"-0.2": 17.1, "-0.1": 16.8, "+0.1": 18.0, "+0.2": 15.3}, "conductivity_over_the_bulk's_if_all_states_had_one_lifetime": 0.843}}, "density_of_states_at_the_chemical_potential_per_eV_and_atom_of_the_conductor": 0.781, "the_bulk's_density_of_states": 0.442, "work_function_eV": 4.64, "excess_energy_eV_per_atom": 1.275, "excess_energy_per_nominal_surface_J_m2": 3.83}, "RPBE": {"lengths_scaled_by": 1.008, "ballistic_conductance_along": {"[111]": {"in_quanta_of_2e2_over_h": 17.1, "per_area_of_the_cross_section_per_fOhm_m2": 1.18, "the_bulk's_per_fOhm_m2": 0.862, "over_the_bulk's": 1.37, "quanta_with_the_chemical_potential_shifted_by_eV": {"-0.2": 16.9, "-0.1": 16.5, "+0.1": 16.3, "+0.2": 14.4}, "conductivity_over_the_bulk's_if_all_states_had_one_lifetime": 0.864}}, "density_of_states_at_the_chemical_potential_per_eV_and_atom_of_the_conductor": 0.89, "the_bulk's_density_of_states": 0.428, "work_function_eV": 4.43, "excess_energy_eV_per_atom": 1.128, "excess_energy_per_nominal_surface_J_m2": 3.3}, "PBEsol+SOC": {"lengths_scaled_by": 0.9949, "ballistic_conductance_along": {"[111]": {"in_quanta_of_2e2_over_h": 15.5, "per_area_of_the_cross_section_per_fOhm_m2": 1.1, "the_bulk's_per_fOhm_m2": 0.869, "over_the_bulk's": 1.27, "quanta_with_the_chemical_potential_shifted_by_eV": {"-0.2": 15.5, "-0.1": 14.6, "+0.1": 17.1, "+0.2": 16.3}, "conductivity_over_the_bulk's_if_all_states_had_one_lifetime": 0.804}}, "density_of_states_at_the_chemical_potential_per_eV_and_atom_of_the_conductor": 0.788, "the_bulk's_density_of_states": 0.411}}, "agreement_on_the_conductance_per_area": {"[111]": {"range_across_methods_as_percent_of_their_mean": 10, "it_is": "above the bulk's in every method"}}, "inside_the_wire": {"about": "In r²SCAN. The shares of the conductance along [111] weigh each state by its projections on the atoms' spheres, which favour d orbitals.", "a_bond_joins_atoms_of_the_ideal_cut_within_A": 3.3, "percent_of_the_bulk's_bonds_lost": 23, "mean_change_in_a_bond's_length_percent": -1.8, "widest_distance_across_between_nuclei_A": 10.0, "percent_of_atoms_that_lost_a_bond": 63, "percent_of_the_conductance_on_those": 80}, "structure_in_r²SCAN": {"repeat_A": [[2.7477, 0.0, 0.0]], "currents'_directions": {"[111]": [1.0, 0.0, 0.0]}, "atoms_A": [["W", 0.0, 5.35, 9.266], ["W", 1.857, 6.646, 11.512], ["W", 0.891, 4.054, 7.021], ["W", 0.891, 7.943, 9.266], ["W", 1.857, 6.646, 7.021], ["W", 1.857, 2.757, 9.266], ["W", 0.891, 4.054, 11.512], ["W", 0.0, 9.165, 11.469], ["W", 0.0, 5.35, 13.671], ["W", 0.0, 5.35, 4.862], ["W", 0.0, 1.535, 7.064], ["W", 0.0, 9.165, 7.064], ["W", 0.0, 1.535, 11.469], ["W", 0.989, 7.844, 13.587], ["W", 0.989, 0.361, 9.266], ["W", 1.759, 2.856, 4.946], ["W", 1.759, 10.339, 9.266], ["W", 0.989, 7.844, 4.946], ["W", 1.759, 2.856, 13.587]]}, "run_times": ["r²SCAN relaxation of a bulk crystal, in VASP, 2 runs (1 atoms): 13 to 32 s each on 16 vCPUs (AMD EPYC, Intel Xeon).", "r²SCAN bands of a bulk crystal, in VASP (1 atoms): 272 s on 16 vCPUs (AMD EPYC).", "PBEsol relaxation of a bulk crystal, in VASP, 2 runs (1 atoms): 5 to 12 s each on 16 vCPUs (AMD EPYC).", "PBEsol bands of a bulk crystal, in VASP (1 atoms): 67 s on 16 vCPUs (Intel Xeon).", "RPBE relaxation of a bulk crystal, in VASP, 2 runs (1 atoms): 11 to 16 s each on 16 vCPUs (AMD EPYC, Intel Xeon).", "RPBE bands of a bulk crystal, in VASP (1 atoms): 48 s on 16 vCPUs (Intel Xeon).", "PBEsol bands with spin–orbit coupling of a bulk crystal, in VASP (1 atoms): 193 s on 16 vCPUs (Intel Xeon).", "PBEsol relaxation of a wire, in VASP, 2 runs (19 atoms): 271 to 521 s each on 32 vCPUs (AMD EPYC).", "r²SCAN relaxation of a wire, in VASP (19 atoms): 404 s on 32 vCPUs (AMD EPYC).", "r²SCAN single point of a wire, in VASP, 4 runs (19 atoms): 671 to 2,252 s each on 32 vCPUs (AMD EPYC).", "r²SCAN bands of a wire, in VASP (19 atoms): 1,630 s on 32 vCPUs (AMD EPYC).", "r²SCAN single point of a bulk crystal, in VASP (1 atoms): 38 s on 16 vCPUs (Intel Xeon).", "PBEsol bands of a wire, in VASP (19 atoms): 804 s on 32 vCPUs (AMD EPYC).", "PBEsol single point of a bulk crystal, in VASP (1 atoms): 21 s on 16 vCPUs (Intel Xeon).", "RPBE bands of a wire, in VASP (19 atoms): 1,076 s on 32 vCPUs (Intel Xeon).", "RPBE single point of a bulk crystal, in VASP (1 atoms): 18 s on 16 vCPUs (Intel Xeon).", "PBEsol bands with spin–orbit coupling of a wire, in VASP (19 atoms): 8,064 s on 32 vCPUs (Intel Xeon)."]}